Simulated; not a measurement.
{"formula": "Li2PtH6", "space_group": "Fm-3m", "property": "refractive index and optical absorption", "method": {"name": "r²SCAN by independent particles, moved to HSE06's gap, without excitons, local fields, phonons or spin–orbit coupling", "program": "dft", "known_error": "In our tests on 54 crystals with direct gaps over 1.2 eV, it missed the refractive index measured below the gap by 3% on average, while Abbe numbers were about a quarter too high, and absorption near the edge was often only half the measured."}, "notes": ["The onsets share the error of HSE06's gap. In our tests on nine compounds of Pd, Pt or Ir without moments, none an oxide, fluoride or chloride, HSE06 missed the measured gap by 0.3 eV on average, either way.", "Coordinates of k are in the reciprocal axes of the conventional cell.", "The remaining notes are on the crystal's structure and ground state.", "The gap in r²SCAN is typically 20 to 30% too narrow, by our tests."], "caution": "Some of these results are doubtful; see the notes after them.", "values": {"refractive_index_at_long_wavelengths": 2.02, "electronic_permittivity": 4.06, "refractive_index_at_589_nm": 2.07, "abbe_number": 28, "onset_of_direct_absorption_at_1_per_μm_eV": 5.64, "onset_above_band_gap_eV": 1.73, "onset_of_direct_absorption_at_10_per_μm_eV": 5.65, "direct_absorption_at_589_nm_per_μm": 0, "efficiency_of_an_ideal_solar_cell_0.5_μm_thick_by_direct_absorption_percent": 0.0}, "structure": {"cell": {"a": 6.692}, "sites": [["Li", "8c", 0.25, 0.25, 0.25], ["Pt", "4a", 0, 0, 0], ["H", "24e", 0.2436, 0, 0]], "relaxed_in": "r²SCAN", "starting_structure": "a calculated one from the Materials Project"}, "ground_state": {"method": "r²SCAN", "program": "dft", "energy_above_hull_meV_per_atom": 0, "magnetic_order": "none"}, "notes_on_the_results": {"notes": ["Every transition is moved up by 0.72 eV, which makes the least direct gap 5.64 eV, as in HSE06. The band gap in HSE06 is 3.90 eV, and without phonons nothing is absorbed between the two.", "The transition across r²SCAN's least direct gap, at a point near k = (0.89, 0, 0), is allowed: its Kane energy 2|p|²/m is 6.48 eV, as a mean over polarisations. That is summed over the 2 transitions within about 0.03 eV of the lowest.", "Up to 13 eV, the mean ε₂, smoothed, has peaks of 11 at 6.5 eV and 5.3 at 9.6 eV.", "Spin–orbit coupling, which is left out, narrows the least direct gap by 0.16 eV, and may move the onsets by as much."]}, "run_times": {"this_property": ["HSE06 single point with band energies (9 atoms, 4×4×4 k-mesh, bands at 2 k-points): 7 s on 16 vCPUs (AMD EPYC).", "r²SCAN single point with independent-particle optics, 2 runs (9 atoms, 6×6×6 k-mesh): 4 s (1 k-point for the optics, 20 empty bands) and 8 s (26 empty bands) on 4 vCPUs (AMD EPYC).", "Together these used 2.7 vCPU-minutes."]}}